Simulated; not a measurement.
{"material": "CuPd(110) on SrF₂(111) (fluorite structure)", "family": "metal films on oxides and halides", "design": {"metal": "CuPd(110)", "substrate": "SrF2(111)"}, "interface": "CuPd(110) on SrF₂(111) (fluorite structure)", "metal_structure": "caesium chloride", "model": "A clean film on a clean face, at 0 K. It is strained to a common cell with at least six of its atoms to a layer, and never to a smaller one or a multiple of that, even where the two lattices match, so it usually meets the face at many different sites. The work of adhesion is the work to part them, or twice the metal's surface energy if that is less. The contact angle follows from it by the Young–Dupré equation.", "method": "r²SCAN+rVV10 with PAW at 450 eV, in the DFT code. The learned potential PET-MAD searched for the face's reconstruction and the film's placing, and DFT relaxed the lowest that it found, with the ceramic's lower half held and the film's outer layers rigid. There is no dipole correction. Each material's crystal and surface energy, and an insulator's band edges, were calculated once beforehand, and aren't among this design's timed runs.", "check_against_measurements": {"summary": "The work of adhesion was compared with published wetting, mostly read at second hand (Harding 1970, Ogino 1973, Li 1992, Gladkikh 2015, and others). Nearly all is of liquid drops, whose works were divided by 0.78, the median ratio of the liquids' measured tensions to the calculated surface energies. On 46 pairs, changes were 0.73 J/m² off, against 0.84 for predicting none, but changes of substrate alone were no better than predicting none, and Fe, Co and Ni on silica came out about 1 J/m² too low. So the least change is supported only for a change of metal. A single contact angle, fitted to all pairs, does better, at 0.60. Pairs that reacted in the laboratory were left out, though some are allowed here, such as Ti on MgO. The angle was not scored, and the height and the barrier are unchecked. Three pairs that were found later, on Y₂O₃ and BaTiO₃, were missed by 0.4 to 0.6 J/m², and leave those figures nearly as they are. Only 16 of the listed crystals were compared, so the rest are unchecked, as are films of Sb, Bi and compounds.", "properties": {"work of adhesion": {"bar": "missed, with an error in a change of 0.73 J/m² where at most 0.45 was allowed, and 73% of signs right where 80% were needed", "least_change_taken_as_resolved": "0.8 J/m²"}}, "failed": {"a work of adhesion's change between two substrates": "an error in a change of 0.68 J/m², against a bar of 0.45 and 0.60 for predicting no change"}}, "warnings": ["The film is perfectly ordered, and none of its elements is let gather at a face. Its contact angle is only formal."], "work_of_adhesion_J_per_m2": 0.57, "work_to_part_J_per_m2": 0.57, "work_to_part_before_sides_relax_J_per_m2": 0.61, "work_to_part_by_PET_MAD_J_per_m2": 0.35, "given_back_as_sides_relax_J_per_m2": {"film": 0.02, "ceramic": 0.01}, "contact_angle_degrees": 135, "metal_surface_energy_J_per_m2": 1.95, "ceramic_surface_energy_mean_of_both_faces_J_per_m2": 0.53, "first_layer_above_highest_ceramic_atom_angstrom": 2.31, "first_layer_to_nearest_ceramic_atom": {"Cu–F": {"least_angstrom": 2.24, "mean_angstrom": 2.79, "film_atoms": 8, "film_atoms_near_the_least": 2, "near_means_within_angstrom": 0.35}, "Cu–Sr": {"least_angstrom": 3.3, "mean_angstrom": 3.5, "film_atoms": 8, "film_atoms_near_the_least": 8, "near_means_within_angstrom": 0.35}, "Pd–F": {"least_angstrom": 2.47, "mean_angstrom": 2.88, "film_atoms": 8, "film_atoms_near_the_least": 4, "near_means_within_angstrom": 0.35}, "Pd–Sr": {"least_angstrom": 3.29, "mean_angstrom": 3.54, "film_atoms": 8, "film_atoms_near_the_least": 6, "near_means_within_angstrom": 0.35}}, "in_the_top_angstrom_of_a_cell_of_the_bare_face": "1 F and 1 Sr", "area_angstrom2": 100.7, "film_principal_strains": [0.0626, -0.048], "angle_as_laid_between_film_shortest_in_plane_bond_and_face_shortest_repeat_degrees": 4.7, "k_mesh": [4, 2, 1], "electron_barrier_with_HSE06_edges_eV": 3.84, "ceramic_HSE06_gap_on_its_mesh_eV": 9.11, "barrier_range_over_the_middle_atoms_eV": 0.1, "barrier_definition": "The bulk's HSE06 conduction edge, lined up on the electrostatic potential at the slab's middle atoms, less the slab's r²SCAN+rVV10 Fermi level. The range is the span of those atoms' line-ups. That span is between single sites of a thin, relaxed slab, and isn't the mean's error. In 173 test designs the innermost atoms alone moved the mean by at most about 0.25 eV.", "bulk_HSE06_and_r2SCAN_edges_seconds_on_16_CPUs": 8, "crystals": ["CuPd is indexed in Pm-3m, with a = 2.966 Å, as DFT relaxed it. It started from the Crystallography Open Database's entry 9008813, which PET-MAD relaxed first."], "structure_relaxed_by_PET_MAD": {"cell_angstrom": [[6.113, 3.529, 0.0], [-10.188, 10.588, 0.0], [0.0, 0.0, 28.065]], "elements": ["F", "F", "F", "F", "F", "F", "F", "Sr", "Sr", "Sr", "Sr", "Sr", "Sr", "Sr", "F", "F", "F", "F", "F", "F", "F", "F", "F", "F", "F", "F", "F", "F", "Sr", "Sr", "Sr", "Sr", "Sr", "Sr", "Sr", "F", "F", "F", "F", "F", "F", "F", "F", "F", "F", "F", "F", "F", "F", "Sr", "Sr", "Sr", "Sr", "Sr", "Sr", "Sr", "F", "F", "F", "F", "F", "F", "F", "Pd", "Pd", "Pd", "Pd", "Pd", "Pd", "Pd", "Pd", "Cu", "Cu", "Cu", "Cu", "Cu", "Cu", "Cu", "Cu", "Pd", "Pd", "Pd", "Pd", "Pd", "Pd", "Pd", "Pd", "Cu", "Cu", "Cu", "Cu", "Cu", "Cu", "Cu", "Cu", "Pd", "Pd", "Pd", "Pd", "Pd", "Pd", "Pd", "Pd", "Cu", "Cu", "Cu", "Cu", "Cu", "Cu", "Cu", "Cu", "Pd", "Pd", "Pd", "Pd", "Pd", "Pd", "Pd", "Pd", "Cu", "Cu", "Cu", "Cu", "Cu", "Cu", "Cu", "Cu"], "positions_angstrom": [[-8.144, 9.411, 5.5], [0.007, 9.411, 5.5], [-4.069, 9.411, 5.5], [2.044, 5.882, 5.5], [-2.031, 5.882, 5.5], [-6.106, 12.94, 5.5], [0.007, 2.352, 5.5], [-4.071, 11.764, 6.324], [-2.033, 8.235, 6.324], [-6.109, 8.235, 6.324], [0.004, 4.706, 6.324], [-4.071, 4.706, 6.324], [-8.146, 11.764, 6.324], [4.08, 4.706, 6.324], [-6.108, 10.589, 7.172], [-4.07, 7.059, 7.172], [-2.032, 10.589, 7.172], [-2.032, 3.53, 7.172], [0.005, 7.059, 7.172], [-10.183, 10.589, 7.172], [2.043, 3.53, 7.172], [-4.074, 11.764, 8.812], [-2.036, 8.234, 8.812], [-6.111, 8.234, 8.812], [0.002, 4.705, 8.812], [-4.074, 4.705, 8.812], [-8.149, 11.764, 8.812], [4.077, 4.705, 8.812], [-6.113, 10.588, 9.662], [-4.075, 7.059, 9.662], [-2.038, 10.588, 9.662], [-2.038, 3.529, 9.662], [-0.0, 7.059, 9.662], [0.0, 0.0, 9.662], [2.038, 3.529, 9.662], [-8.148, 9.408, 10.521], [0.003, 9.411, 10.535], [-4.079, 9.41, 10.54], [2.046, 5.876, 10.539], [-2.044, 5.883, 10.529], [-6.117, 12.948, 10.548], [0.006, 2.36, 10.54], [-6.112, 10.6, 12.191], [-4.086, 7.061, 12.192], [-2.044, 10.566, 12.181], [-2.019, 3.537, 12.188], [0.002, 7.043, 12.173], [-4.064, 14.135, 12.184], [2.027, 3.522, 12.225], [-8.149, 9.395, 12.986], [-0.001, 9.402, 13.009], [-4.084, 9.411, 13.029], [2.047, 5.886, 13.015], [-2.057, 5.885, 12.999], [-6.102, 12.949, 13.043], [0.001, 2.359, 13.03], [-4.06, 11.795, 13.838], [-2.015, 8.208, 13.838], [-6.144, 8.241, 13.843], [-0.031, 4.769, 13.936], [-4.083, 4.678, 13.844], [-8.144, 11.704, 13.934], [4.099, 4.721, 13.846], [4.2, 6.883, 16.264], [1.416, 7.347, 16.203], [-3.186, 17.027, 16.29], [-0.87, 12.167, 16.178], [-1.411, 7.778, 16.16], [-3.704, 12.605, 16.183], [1.912, 11.739, 16.274], [-6.496, 13.062, 16.337], [3.041, 9.327, 16.232], [0.256, 9.747, 16.29], [5.88, 8.852, 16.045], [-2.038, 14.629, 16.032], [-2.535, 10.201, 16.235], [-4.874, 15.045, 16.139], [0.768, 14.162, 16.215], [-7.628, 15.477, 16.218], [4.491, 9.068, 18.292], [1.667, 9.533, 18.377], [1.128, 5.141, 18.295], [-0.67, 14.38, 18.298], [-1.155, 9.966, 18.373], [-3.429, 14.791, 18.253], [-3.954, 10.37, 18.352], [-6.228, 15.244, 18.339], [2.792, 7.102, 18.34], [-0.017, 7.557, 18.286], [-4.583, 17.232, 18.363], [-2.291, 12.373, 18.285], [3.353, 11.481, 18.325], [-5.05, 12.793, 18.354], [0.476, 11.957, 18.336], [-1.809, 16.819, 18.385], [4.204, 6.871, 20.468], [1.402, 7.312, 20.468], [-3.182, 17.018, 20.468], [-0.89, 12.165, 20.468], [-1.4, 7.753, 20.468], [-3.692, 12.606, 20.468], [1.912, 11.724, 20.468], [-6.494, 13.047, 20.468], [3.058, 9.297, 20.468], [0.256, 9.738, 20.468], [5.86, 8.856, 20.468], [-2.036, 14.591, 20.468], [-2.546, 10.18, 20.468], [-4.838, 15.032, 20.468], [0.766, 14.15, 20.468], [-7.64, 15.474, 20.468], [4.459, 9.077, 22.565], [1.657, 9.518, 22.565], [1.148, 5.106, 22.565], [-0.636, 14.371, 22.565], [-1.145, 9.959, 22.565], [-3.437, 14.812, 22.565], [-3.947, 10.4, 22.565], [-6.239, 15.253, 22.565], [2.803, 7.092, 22.565], [0.001, 7.533, 22.565], [-4.583, 17.238, 22.565], [-2.291, 12.386, 22.565], [3.312, 11.503, 22.565], [-5.093, 12.827, 22.565], [0.511, 11.944, 22.565], [-1.782, 16.797, 22.565]]}, "structure_relaxed_by_DFT": {"cell_angstrom": [[6.113, 3.529, 0.0], [-10.188, 10.588, 0.0], [0.0, 0.0, 28.065]], "elements": ["F", "F", "F", "F", "F", "F", "F", "Sr", "Sr", "Sr", "Sr", "Sr", "Sr", "Sr", "F", "F", "F", "F", "F", "F", "F", "F", "F", "F", "F", "F", "F", "F", "Sr", "Sr", "Sr", "Sr", "Sr", "Sr", "Sr", "F", "F", "F", "F", "F", "F", "F", "F", "F", "F", "F", "F", "F", "F", "Sr", "Sr", "Sr", "Sr", "Sr", "Sr", "Sr", "F", "F", "F", "F", "F", "F", "F", "Pd", "Pd", "Pd", "Pd", "Pd", "Pd", "Pd", "Pd", "Cu", "Cu", "Cu", "Cu", "Cu", "Cu", "Cu", "Cu", "Pd", "Pd", "Pd", "Pd", "Pd", "Pd", "Pd", "Pd", "Cu", "Cu", "Cu", "Cu", "Cu", "Cu", "Cu", "Cu", "Pd", "Pd", "Pd", "Pd", "Pd", "Pd", "Pd", "Pd", "Cu", "Cu", "Cu", "Cu", "Cu", "Cu", "Cu", "Cu", "Pd", "Pd", "Pd", "Pd", "Pd", "Pd", "Pd", "Pd", "Cu", "Cu", "Cu", "Cu", "Cu", "Cu", "Cu", "Cu"], "positions_angstrom": [[-8.144, 9.411, 5.5], [0.007, 9.411, 5.5], [-4.069, 9.411, 5.5], [2.044, 5.882, 5.5], [-2.031, 5.882, 5.5], [-6.106, 12.94, 5.5], [0.007, 2.352, 5.5], [-4.071, 11.764, 6.324], [-2.033, 8.235, 6.324], [-6.109, 8.235, 6.324], [0.004, 4.706, 6.324], [-4.071, 4.706, 6.324], [-8.146, 11.764, 6.324], [4.08, 4.706, 6.324], [-6.108, 10.589, 7.172], [-4.07, 7.059, 7.172], [-2.032, 10.589, 7.172], [-2.032, 3.53, 7.172], [0.005, 7.059, 7.172], [-10.183, 10.589, 7.172], [2.043, 3.53, 7.172], [-4.074, 11.764, 8.812], [-2.036, 8.234, 8.812], [-6.111, 8.234, 8.812], [0.002, 4.705, 8.812], [-4.074, 4.705, 8.812], [-8.149, 11.764, 8.812], [4.077, 4.705, 8.812], [-6.113, 10.588, 9.662], [-4.075, 7.059, 9.662], [-2.038, 10.588, 9.662], [-2.038, 3.529, 9.662], [0.0, 7.059, 9.662], [0.0, 0.0, 9.662], [2.038, 3.529, 9.662], [-8.151, 9.408, 10.5], [0.002, 9.41, 10.51], [-4.081, 9.411, 10.516], [2.046, 5.877, 10.517], [-2.042, 5.881, 10.504], [-6.117, 12.947, 10.524], [0.004, 2.356, 10.52], [-6.122, 10.599, 12.157], [-4.079, 7.066, 12.153], [-2.05, 10.569, 12.148], [-2.013, 3.537, 12.158], [0.002, 7.042, 12.14], [-4.07, 14.134, 12.155], [2.018, 3.519, 12.184], [-8.159, 9.394, 12.968], [0.002, 9.406, 12.986], [-4.086, 9.408, 13.005], [2.049, 5.889, 12.994], [-2.048, 5.886, 12.978], [-6.113, 12.945, 13.016], [-0.002, 2.358, 13.019], [-4.075, 11.78, 13.758], [-2.013, 8.217, 13.755], [-6.145, 8.238, 13.748], [-0.02, 4.768, 13.87], [-4.079, 4.694, 13.744], [-8.151, 11.704, 13.87], [4.088, 4.711, 13.766], [4.202, 6.883, 16.224], [1.416, 7.335, 16.168], [-3.176, 17.032, 16.243], [-0.864, 12.175, 16.139], [-1.41, 7.782, 16.111], [-3.699, 12.624, 16.144], [1.916, 11.743, 16.236], [-6.487, 13.072, 16.285], [3.038, 9.324, 16.207], [0.264, 9.754, 16.26], [5.883, 8.844, 16.043], [-2.029, 14.642, 16.036], [-2.537, 10.21, 16.212], [-4.867, 15.06, 16.141], [0.776, 14.172, 16.195], [-7.618, 15.48, 16.196], [4.488, 9.066, 18.252], [1.667, 9.524, 18.33], [1.131, 5.134, 18.261], [-0.666, 14.369, 18.259], [-1.154, 9.958, 18.323], [-3.428, 14.785, 18.232], [-3.953, 10.366, 18.309], [-6.231, 15.241, 18.306], [2.794, 7.098, 18.296], [-0.019, 7.55, 18.245], [-4.58, 17.224, 18.312], [-2.293, 12.365, 18.245], [3.356, 11.474, 18.282], [-5.053, 12.787, 18.305], [0.475, 11.948, 18.296], [-1.805, 16.806, 18.334], [4.204, 6.871, 20.411], [1.402, 7.312, 20.411], [-3.182, 17.017, 20.411], [-0.89, 12.165, 20.411], [-1.399, 7.753, 20.411], [-3.692, 12.606, 20.411], [1.912, 11.724, 20.411], [-6.494, 13.047, 20.411], [3.058, 9.297, 20.411], [0.256, 9.738, 20.411], [5.86, 8.856, 20.411], [-2.036, 14.591, 20.411], [-2.546, 10.179, 20.411], [-4.838, 15.032, 20.411], [0.766, 14.15, 20.411], [-7.64, 15.473, 20.411], [4.459, 9.076, 22.508], [1.657, 9.518, 22.508], [1.148, 5.106, 22.508], [-0.635, 14.37, 22.508], [-1.145, 9.959, 22.508], [-3.437, 14.812, 22.508], [-3.946, 10.4, 22.508], [-6.239, 15.253, 22.508], [2.803, 7.091, 22.508], [0.002, 7.532, 22.508], [-4.583, 17.238, 22.508], [-2.291, 12.385, 22.508], [3.313, 11.503, 22.508], [-5.092, 12.826, 22.508], [0.511, 11.944, 22.508], [-1.781, 16.797, 22.508]]}, "run_times": ["search of a film's placings with PET-MAD (127 atoms): 44 s on 16 vCPUs (AMD EPYC).", "r²SCAN+rVV10 relaxation of a slab, 5 runs (63 to 127 atoms): 36 to 1,289 s each on 16 vCPUs (AMD EPYC, Intel Xeon).", "r²SCAN+rVV10 levels of a slab (127 atoms): 118 s on 16 vCPUs (AMD EPYC)."]}